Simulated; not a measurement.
{"series": "OH, at the dangling bond that H102 leaves in a stack of HfO₂/SiO₂ on Si(001), and in stacks of the same bonding, by the channel's share of Ge", "what_changes": "the channel's share of Ge", "about": "These values are gathered from the members' own records, and the series may have further members that aren't given here. A pair of members is compared in the methods that have both. The methods disagree on it if two put it in opposite orders, each by more than any stated margin, and it's otherwise too close to tell if one is within that margin. Signs are counted likewise. A percentage is null where the mean size is within the margin. Agreement between methods doesn't show that they're right.", "quantities": [{"quantity": "the binding energy against the free atoms or radicals, in eV, with the Fermi level at mid-gap in the material that each member names", "methods_and_checks": [{"for": ["0%: a dangling bond on Si, backed by two Si and one O, with Si"], "about": "Plane-wave PAW DFT, with waves that fade out about a cutoff of 510 eV and end at 561, the one k-point (¼, ¼, ¼) and 0.01 eV of Gaussian smearing. The meta-GGA r²SCAN and the screened hybrid HSE06 each relaxed all the atoms, at a fixed lattice. The learned potential PET-MAD proposed the forms. Each defect is in its lowest held charge, and a group such as OH is whole unless a note says otherwise. A layer's band edges are calculated apart, in the same functional on a k-mesh, and lined up by the potential at its inner atoms. They are the bulk material's, and lack a thin layer's confinement, though a monolayer's are those of the lone sheet. A crystal's have r²SCAN's shift from spin–orbit coupling, which nothing else has, and a glass's lie in the tails of its bands. Against 10 measured activation energies of H₂'s reaction with dangling bonds and of the H's loss, with zero-point terms, HSE06 was 0.35 eV off on average (16% of their size). That missed our marks, but beat predicting no change between like cases. The others' mean misses were: HISS 0.36 eV (17%), r²SCAN 0.39 eV (18%). At the Si and Ge of a channel, its barriers counted from H₂ in the gas were on average 0.33 eV too low (21%), and its energies to free an H atom 0.48 eV too high (18%). Some of the measured barriers count from H₂ dissolved in the oxide, which could move that first error by 0.1 eV (6%) either way. Those are all in Si, SiGe, SiC or SiO₂, and no other material's, passivant's or step's energy was checked. r²SCAN's anharmonic X–H stretches were on average 2.6% from 12 measured ones, some of them on free surfaces. That failed our check, as it did no better between like cases than predicting no change. Against 10 measured levels of dangling bonds at Si and SiC under SiO₂, HSE06 was 0.58 eV off on average (28% of the gap). That failed our check, as it did no better between like cases than predicting no change. On Si its +1/0 levels were on average 0.31 eV too low (28%), and its 0/−1 levels 0.13 eV too high (12%). On SiC those of a C adatom over a second-layer C, which may not be the measured centre, were 2.01 eV too high (62%). Against 46 measured levels of main-group defects in bulk crystals, placed in the middle of such stacks' channels, HSE06 gave a value for 43, and was 0.13 eV off on average (7% of the gap). That missed our marks, but beat predicting no change between like cases. Against 24 measured levels of transition metals placed likewise, HSE06 was 0.18 eV off on average (13% of the gap). That passed our check. Against 9 measured levels in insulators, which are less surely assigned, HSE06 gave a value for 7, and was 0.54 eV off on average (8% of the insulator's calculated gap), mostly too low. That missed our marks, but beat predicting no change between like cases. Against 36 measured valence offsets at insulators, HSE06 was 0.73 eV off on average (36% of their size), mostly too low. That missed our marks, but beat predicting no change between like cases. HSE06's isotropic hyperfine couplings were a median of 22% from 9 measured ones. That missed our marks, but beat predicting no change between like cases. For HfO₂/SiO₂ on Si(001), the HSE06 barrier for holes from Si into amorphous SiO₂, as a mean over its interfaces, is 0.61 eV (14%) under the median of 4 laboratories' measurements. For HfO₂/SiO₂ on Si(001), the HSE06 barrier for holes from amorphous HfO₂ into amorphous SiO₂, as a mean over its interfaces, is 0.54 eV (53%) under the median of 2 laboratories' measurements. For HfO₂/SiO₂ on Si(001), the HSE06 barrier for electrons from the valence edge of Si into amorphous SiO₂, as a mean over its interfaces, is 0.63 eV (15%) under the median of 2 laboratories' measurements. "}, {"for": ["25%: a dangling bond on Si, backed by one Ge, one O and one Si, with Si₀.₇₅Ge₀.₂₅"], "about": "Plane-wave PAW DFT, with waves that fade out about a cutoff of 510 eV and end at 561, the one k-point (¼, ¼, ¼) and 0.01 eV of Gaussian smearing. The meta-GGA r²SCAN and the screened hybrid HSE06 each relaxed all the atoms, at a fixed lattice. The learned potential PET-MAD proposed the forms. Each defect is in its lowest held charge, and a group such as OH is whole unless a note says otherwise. A layer's band edges are calculated apart, in the same functional on a k-mesh, and lined up by the potential at its inner atoms. They are the bulk material's, and lack a thin layer's confinement, though a monolayer's are those of the lone sheet. A crystal's have r²SCAN's shift from spin–orbit coupling, which nothing else has, and a glass's lie in the tails of its bands. Against 10 measured activation energies of H₂'s reaction with dangling bonds and of the H's loss, with zero-point terms, HSE06 was 0.35 eV off on average (16% of their size). That missed our marks, but beat predicting no change between like cases. The others' mean misses were: HISS 0.36 eV (17%), r²SCAN 0.39 eV (18%). At the Si and Ge of a channel, its barriers counted from H₂ in the gas were on average 0.33 eV too low (21%), and its energies to free an H atom 0.48 eV too high (18%). Some of the measured barriers count from H₂ dissolved in the oxide, which could move that first error by 0.1 eV (6%) either way. Those are all in Si, SiGe, SiC or SiO₂, and no other material's, passivant's or step's energy was checked. r²SCAN's anharmonic X–H stretches were on average 2.6% from 12 measured ones, some of them on free surfaces. That failed our check, as it did no better between like cases than predicting no change. Against 10 measured levels of dangling bonds at Si and SiC under SiO₂, HSE06 was 0.58 eV off on average (28% of the gap). That failed our check, as it did no better between like cases than predicting no change. On Si its +1/0 levels were on average 0.31 eV too low (28%), and its 0/−1 levels 0.13 eV too high (12%). On SiC those of a C adatom over a second-layer C, which may not be the measured centre, were 2.01 eV too high (62%). Against 46 measured levels of main-group defects in bulk crystals, placed in the middle of such stacks' channels, HSE06 gave a value for 43, and was 0.13 eV off on average (7% of the gap). That missed our marks, but beat predicting no change between like cases. Against 24 measured levels of transition metals placed likewise, HSE06 was 0.18 eV off on average (13% of the gap). That passed our check. Against 9 measured levels in insulators, which are less surely assigned, HSE06 gave a value for 7, and was 0.54 eV off on average (8% of the insulator's calculated gap), mostly too low. That missed our marks, but beat predicting no change between like cases. Against 36 measured valence offsets at insulators, HSE06 was 0.73 eV off on average (36% of their size), mostly too low. That missed our marks, but beat predicting no change between like cases. HSE06's isotropic hyperfine couplings were a median of 22% from 9 measured ones. That missed our marks, but beat predicting no change between like cases. For HfO₂/SiO₂ on Si₀.₇₅Ge₀.₂₅(001), the HSE06 barrier for holes from amorphous HfO₂ into amorphous SiO₂, as a mean over its interfaces, is 0.54 eV (53%) under the median of 2 laboratories' measurements. "}, {"for": ["50%: a dangling bond on Si, backed by one Ge, one O and one Si, with Si₀.₅Ge₀.₅"], "about": "Plane-wave PAW DFT, with waves that fade out about a cutoff of 510 eV and end at 561, the one k-point (¼, ¼, ¼) and 0.01 eV of Gaussian smearing. The meta-GGA r²SCAN and the screened hybrid HSE06 each relaxed all the atoms, at a fixed lattice. The learned potential PET-MAD proposed the forms. Each defect is in its lowest held charge, and a group such as OH is whole unless a note says otherwise. A layer's band edges are calculated apart, in the same functional on a k-mesh, and lined up by the potential at its inner atoms. They are the bulk material's, and lack a thin layer's confinement, though a monolayer's are those of the lone sheet. A crystal's have r²SCAN's shift from spin–orbit coupling, which nothing else has, and a glass's lie in the tails of its bands. Against 10 measured activation energies of H₂'s reaction with dangling bonds and of the H's loss, with zero-point terms, HSE06 was 0.35 eV off on average (16% of their size). That missed our marks, but beat predicting no change between like cases. The others' mean misses were: HISS 0.36 eV (17%), r²SCAN 0.39 eV (18%). At the Si and Ge of a channel, its barriers counted from H₂ in the gas were on average 0.33 eV too low (21%), and its energies to free an H atom 0.48 eV too high (18%). Some of the measured barriers count from H₂ dissolved in the oxide, which could move that first error by 0.1 eV (6%) either way. Those are all in Si, SiGe, SiC or SiO₂, and no other material's, passivant's or step's energy was checked. r²SCAN's anharmonic X–H stretches were on average 2.6% from 12 measured ones, some of them on free surfaces. That failed our check, as it did no better between like cases than predicting no change. Against 10 measured levels of dangling bonds at Si and SiC under SiO₂, HSE06 was 0.58 eV off on average (28% of the gap). That failed our check, as it did no better between like cases than predicting no change. On Si its +1/0 levels were on average 0.31 eV too low (28%), and its 0/−1 levels 0.13 eV too high (12%). On SiC those of a C adatom over a second-layer C, which may not be the measured centre, were 2.01 eV too high (62%). Against 46 measured levels of main-group defects in bulk crystals, placed in the middle of such stacks' channels, HSE06 gave a value for 43, and was 0.13 eV off on average (7% of the gap). That missed our marks, but beat predicting no change between like cases. Against 24 measured levels of transition metals placed likewise, HSE06 was 0.18 eV off on average (13% of the gap). That passed our check. Against 9 measured levels in insulators, which are less surely assigned, HSE06 gave a value for 7, and was 0.54 eV off on average (8% of the insulator's calculated gap), mostly too low. That missed our marks, but beat predicting no change between like cases. Against 36 measured valence offsets at insulators, HSE06 was 0.73 eV off on average (36% of their size), mostly too low. That missed our marks, but beat predicting no change between like cases. HSE06's isotropic hyperfine couplings were a median of 22% from 9 measured ones. That missed our marks, but beat predicting no change between like cases. For HfO₂/SiO₂ on Si₀.₅Ge₀.₅(001), the HSE06 barrier for holes from amorphous HfO₂ into amorphous SiO₂, as a mean over its interfaces, is 0.54 eV (53%) under the median of 2 laboratories' measurements. For HfO₂/SiO₂ on Si₀.₅Ge₀.₅(001), the HSE06 barrier for electrons from Si₀.₅Ge₀.₅ into amorphous SiO₂, as a mean over its interfaces, is 0.75 eV (24%) under one laboratory's measurement. "}], "members": [{"member": "0%: a dangling bond on Si, backed by two Si and one O, with Si", "note": "The stack was built round an H atom at this site, so a larger passivant may have less room than one that was there as the insulator grew.", "HSE06": 4.82, "HISS": 4.93, "r²SCAN": 4.95}, {"member": "25%: a dangling bond on Si, backed by one Ge, one O and one Si, with Si₀.₇₅Ge₀.₂₅", "note": "The stack was built round an H atom at this site, so a larger passivant may have less room than one that was there as the insulator grew.", "HSE06": 4.81, "HISS": 4.92, "r²SCAN": 4.94}, {"member": "50%: a dangling bond on Si, backed by one Ge, one O and one Si, with Si₀.₅Ge₀.₅", "note": "The stack was built round an H atom at this site, so a larger passivant may have less room than one that was there as the insulator grew.", "HSE06": 4.85, "HISS": 4.96, "r²SCAN": 4.97}], "agreement": {"margin": 0.05, "all methods": {"on_each_member's_sign": {"agree": 3, "disagree": 0}, "on_each_pair's_order": {"agree": 0, "disagree": 0, "too_close_to_tell": 3}}, "HISS against HSE06": {"on_each_member's_sign": {"agree": 3, "disagree": 0}, "on_each_pair's_order": {"agree": 0, "disagree": 0, "too_close_to_tell": 3}, "mean_difference": 0.11, "mean_absolute_difference_as_percent_of_the_mean_size": 2.3, "mean_absolute_difference_in_changes_between_members_as_percent_of_their_mean_size": null}, "r²SCAN against HSE06": {"on_each_member's_sign": {"agree": 3, "disagree": 0}, "on_each_pair's_order": {"agree": 0, "disagree": 0, "too_close_to_tell": 3}, "mean_difference": 0.127, "mean_absolute_difference_as_percent_of_the_mean_size": 2.6, "mean_absolute_difference_in_changes_between_members_as_percent_of_their_mean_size": null}}}, {"quantity": "the energy that passivation takes up, in eV, with atoms exchanged with their elements and the Fermi level at mid-gap in the material that each member names", "methods_and_checks": [{"for": ["0%: a dangling bond on Si, backed by two Si and one O, with Si"], "about": "Plane-wave PAW DFT, with waves that fade out about a cutoff of 510 eV and end at 561, the one k-point (¼, ¼, ¼) and 0.01 eV of Gaussian smearing. The meta-GGA r²SCAN and the screened hybrid HSE06 each relaxed all the atoms, at a fixed lattice. The learned potential PET-MAD proposed the forms. Each defect is in its lowest held charge, and a group such as OH is whole unless a note says otherwise. A layer's band edges are calculated apart, in the same functional on a k-mesh, and lined up by the potential at its inner atoms. They are the bulk material's, and lack a thin layer's confinement, though a monolayer's are those of the lone sheet. A crystal's have r²SCAN's shift from spin–orbit coupling, which nothing else has, and a glass's lie in the tails of its bands. Against 10 measured activation energies of H₂'s reaction with dangling bonds and of the H's loss, with zero-point terms, HSE06 was 0.35 eV off on average (16% of their size). That missed our marks, but beat predicting no change between like cases. The others' mean misses were: HISS 0.36 eV (17%), r²SCAN 0.39 eV (18%). At the Si and Ge of a channel, its barriers counted from H₂ in the gas were on average 0.33 eV too low (21%), and its energies to free an H atom 0.48 eV too high (18%). Some of the measured barriers count from H₂ dissolved in the oxide, which could move that first error by 0.1 eV (6%) either way. Those are all in Si, SiGe, SiC or SiO₂, and no other material's, passivant's or step's energy was checked. r²SCAN's anharmonic X–H stretches were on average 2.6% from 12 measured ones, some of them on free surfaces. That failed our check, as it did no better between like cases than predicting no change. Against 10 measured levels of dangling bonds at Si and SiC under SiO₂, HSE06 was 0.58 eV off on average (28% of the gap). That failed our check, as it did no better between like cases than predicting no change. On Si its +1/0 levels were on average 0.31 eV too low (28%), and its 0/−1 levels 0.13 eV too high (12%). On SiC those of a C adatom over a second-layer C, which may not be the measured centre, were 2.01 eV too high (62%). Against 46 measured levels of main-group defects in bulk crystals, placed in the middle of such stacks' channels, HSE06 gave a value for 43, and was 0.13 eV off on average (7% of the gap). That missed our marks, but beat predicting no change between like cases. Against 24 measured levels of transition metals placed likewise, HSE06 was 0.18 eV off on average (13% of the gap). That passed our check. Against 9 measured levels in insulators, which are less surely assigned, HSE06 gave a value for 7, and was 0.54 eV off on average (8% of the insulator's calculated gap), mostly too low. That missed our marks, but beat predicting no change between like cases. Against 36 measured valence offsets at insulators, HSE06 was 0.73 eV off on average (36% of their size), mostly too low. That missed our marks, but beat predicting no change between like cases. HSE06's isotropic hyperfine couplings were a median of 22% from 9 measured ones. That missed our marks, but beat predicting no change between like cases. For HfO₂/SiO₂ on Si(001), the HSE06 barrier for holes from Si into amorphous SiO₂, as a mean over its interfaces, is 0.61 eV (14%) under the median of 4 laboratories' measurements. For HfO₂/SiO₂ on Si(001), the HSE06 barrier for holes from amorphous HfO₂ into amorphous SiO₂, as a mean over its interfaces, is 0.54 eV (53%) under the median of 2 laboratories' measurements. For HfO₂/SiO₂ on Si(001), the HSE06 barrier for electrons from the valence edge of Si into amorphous SiO₂, as a mean over its interfaces, is 0.63 eV (15%) under the median of 2 laboratories' measurements. "}, {"for": ["25%: a dangling bond on Si, backed by one Ge, one O and one Si, with Si₀.₇₅Ge₀.₂₅"], "about": "Plane-wave PAW DFT, with waves that fade out about a cutoff of 510 eV and end at 561, the one k-point (¼, ¼, ¼) and 0.01 eV of Gaussian smearing. The meta-GGA r²SCAN and the screened hybrid HSE06 each relaxed all the atoms, at a fixed lattice. The learned potential PET-MAD proposed the forms. Each defect is in its lowest held charge, and a group such as OH is whole unless a note says otherwise. A layer's band edges are calculated apart, in the same functional on a k-mesh, and lined up by the potential at its inner atoms. They are the bulk material's, and lack a thin layer's confinement, though a monolayer's are those of the lone sheet. A crystal's have r²SCAN's shift from spin–orbit coupling, which nothing else has, and a glass's lie in the tails of its bands. Against 10 measured activation energies of H₂'s reaction with dangling bonds and of the H's loss, with zero-point terms, HSE06 was 0.35 eV off on average (16% of their size). That missed our marks, but beat predicting no change between like cases. The others' mean misses were: HISS 0.36 eV (17%), r²SCAN 0.39 eV (18%). At the Si and Ge of a channel, its barriers counted from H₂ in the gas were on average 0.33 eV too low (21%), and its energies to free an H atom 0.48 eV too high (18%). Some of the measured barriers count from H₂ dissolved in the oxide, which could move that first error by 0.1 eV (6%) either way. Those are all in Si, SiGe, SiC or SiO₂, and no other material's, passivant's or step's energy was checked. r²SCAN's anharmonic X–H stretches were on average 2.6% from 12 measured ones, some of them on free surfaces. That failed our check, as it did no better between like cases than predicting no change. Against 10 measured levels of dangling bonds at Si and SiC under SiO₂, HSE06 was 0.58 eV off on average (28% of the gap). That failed our check, as it did no better between like cases than predicting no change. On Si its +1/0 levels were on average 0.31 eV too low (28%), and its 0/−1 levels 0.13 eV too high (12%). On SiC those of a C adatom over a second-layer C, which may not be the measured centre, were 2.01 eV too high (62%). Against 46 measured levels of main-group defects in bulk crystals, placed in the middle of such stacks' channels, HSE06 gave a value for 43, and was 0.13 eV off on average (7% of the gap). That missed our marks, but beat predicting no change between like cases. Against 24 measured levels of transition metals placed likewise, HSE06 was 0.18 eV off on average (13% of the gap). That passed our check. Against 9 measured levels in insulators, which are less surely assigned, HSE06 gave a value for 7, and was 0.54 eV off on average (8% of the insulator's calculated gap), mostly too low. That missed our marks, but beat predicting no change between like cases. Against 36 measured valence offsets at insulators, HSE06 was 0.73 eV off on average (36% of their size), mostly too low. That missed our marks, but beat predicting no change between like cases. HSE06's isotropic hyperfine couplings were a median of 22% from 9 measured ones. That missed our marks, but beat predicting no change between like cases. For HfO₂/SiO₂ on Si₀.₇₅Ge₀.₂₅(001), the HSE06 barrier for holes from amorphous HfO₂ into amorphous SiO₂, as a mean over its interfaces, is 0.54 eV (53%) under the median of 2 laboratories' measurements. "}, {"for": ["50%: a dangling bond on Si, backed by one Ge, one O and one Si, with Si₀.₅Ge₀.₅"], "about": "Plane-wave PAW DFT, with waves that fade out about a cutoff of 510 eV and end at 561, the one k-point (¼, ¼, ¼) and 0.01 eV of Gaussian smearing. The meta-GGA r²SCAN and the screened hybrid HSE06 each relaxed all the atoms, at a fixed lattice. The learned potential PET-MAD proposed the forms. Each defect is in its lowest held charge, and a group such as OH is whole unless a note says otherwise. A layer's band edges are calculated apart, in the same functional on a k-mesh, and lined up by the potential at its inner atoms. They are the bulk material's, and lack a thin layer's confinement, though a monolayer's are those of the lone sheet. A crystal's have r²SCAN's shift from spin–orbit coupling, which nothing else has, and a glass's lie in the tails of its bands. Against 10 measured activation energies of H₂'s reaction with dangling bonds and of the H's loss, with zero-point terms, HSE06 was 0.35 eV off on average (16% of their size). That missed our marks, but beat predicting no change between like cases. The others' mean misses were: HISS 0.36 eV (17%), r²SCAN 0.39 eV (18%). At the Si and Ge of a channel, its barriers counted from H₂ in the gas were on average 0.33 eV too low (21%), and its energies to free an H atom 0.48 eV too high (18%). Some of the measured barriers count from H₂ dissolved in the oxide, which could move that first error by 0.1 eV (6%) either way. Those are all in Si, SiGe, SiC or SiO₂, and no other material's, passivant's or step's energy was checked. r²SCAN's anharmonic X–H stretches were on average 2.6% from 12 measured ones, some of them on free surfaces. That failed our check, as it did no better between like cases than predicting no change. Against 10 measured levels of dangling bonds at Si and SiC under SiO₂, HSE06 was 0.58 eV off on average (28% of the gap). That failed our check, as it did no better between like cases than predicting no change. On Si its +1/0 levels were on average 0.31 eV too low (28%), and its 0/−1 levels 0.13 eV too high (12%). On SiC those of a C adatom over a second-layer C, which may not be the measured centre, were 2.01 eV too high (62%). Against 46 measured levels of main-group defects in bulk crystals, placed in the middle of such stacks' channels, HSE06 gave a value for 43, and was 0.13 eV off on average (7% of the gap). That missed our marks, but beat predicting no change between like cases. Against 24 measured levels of transition metals placed likewise, HSE06 was 0.18 eV off on average (13% of the gap). That passed our check. Against 9 measured levels in insulators, which are less surely assigned, HSE06 gave a value for 7, and was 0.54 eV off on average (8% of the insulator's calculated gap), mostly too low. That missed our marks, but beat predicting no change between like cases. Against 36 measured valence offsets at insulators, HSE06 was 0.73 eV off on average (36% of their size), mostly too low. That missed our marks, but beat predicting no change between like cases. HSE06's isotropic hyperfine couplings were a median of 22% from 9 measured ones. That missed our marks, but beat predicting no change between like cases. For HfO₂/SiO₂ on Si₀.₅Ge₀.₅(001), the HSE06 barrier for holes from amorphous HfO₂ into amorphous SiO₂, as a mean over its interfaces, is 0.54 eV (53%) under the median of 2 laboratories' measurements. For HfO₂/SiO₂ on Si₀.₅Ge₀.₅(001), the HSE06 barrier for electrons from Si₀.₅Ge₀.₅ into amorphous SiO₂, as a mean over its interfaces, is 0.75 eV (24%) under one laboratory's measurement. "}], "members": [{"member": "0%: a dangling bond on Si, backed by two Si and one O, with Si", "note": "The stack was built round an H atom at this site, so a larger passivant may have less room than one that was there as the insulator grew.", "HSE06": -4.43, "HISS": -4.7, "r²SCAN": -4.5}, {"member": "25%: a dangling bond on Si, backed by one Ge, one O and one Si, with Si₀.₇₅Ge₀.₂₅", "note": "The stack was built round an H atom at this site, so a larger passivant may have less room than one that was there as the insulator grew.", "HSE06": -4.42, "HISS": -4.7, "r²SCAN": -4.49}, {"member": "50%: a dangling bond on Si, backed by one Ge, one O and one Si, with Si₀.₅Ge₀.₅", "note": "The stack was built round an H atom at this site, so a larger passivant may have less room than one that was there as the insulator grew.", "HSE06": -4.46, "HISS": -4.73, "r²SCAN": -4.52}], "agreement": {"margin": 0.05, "all methods": {"on_each_member's_sign": {"agree": 3, "disagree": 0}, "on_each_pair's_order": {"agree": 0, "disagree": 0, "too_close_to_tell": 3}}, "HISS against HSE06": {"on_each_member's_sign": {"agree": 3, "disagree": 0}, "on_each_pair's_order": {"agree": 0, "disagree": 0, "too_close_to_tell": 3}, "mean_difference": -0.273, "mean_absolute_difference_as_percent_of_the_mean_size": 6.2, "mean_absolute_difference_in_changes_between_members_as_percent_of_their_mean_size": null}, "r²SCAN against HSE06": {"on_each_member's_sign": {"agree": 3, "disagree": 0}, "on_each_pair's_order": {"agree": 0, "disagree": 0, "too_close_to_tell": 3}, "mean_difference": -0.0667, "mean_absolute_difference_as_percent_of_the_mean_size": 1.5, "mean_absolute_difference_in_changes_between_members_as_percent_of_their_mean_size": null}}}]}